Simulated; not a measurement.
{"formula": "MoCrP", "space_group": "P-62m", "property": "Bader charges", "method": {"name": "r²SCAN, with Bader's analysis of the density", "program": "our DFT code", "known_error": "In our tests on over 100 crystals, our DFT code's and VASP's mean charges of an element differed by 0.01 e in the median, and by about 0.3 e at most, in perchlorates, where our DFT code's match a calculation with all the electrons."}, "notes": ["A Bader charge is not an oxidation state: in a salt it's usually smaller, and in an alloy it also counts how the atoms share the space.", "Our own script averages the atoms' charges, and gives any maximum of the density on a bond between two like atoms of a non-metal or metalloid to those atoms.", "Electrons between the atoms, as in an electride, count as an atom's unless the density has a maximum there.", "The remaining notes are on the crystal's structure and ground state.", "r²SCAN puts the magnetic metals Cr, Fe and Co too low in energy beside many of their compounds, so one that has been made can seem unstable, most of all where that element is among its competing phases.", "A non-collinear magnetic order, of which none was calculated, may be lower.", "r²SCAN can give a metal moments that are too large, or that the real one lacks, and can choose the wrong order."], "caution": "The crystal's structure or ground state is in some doubt; see the notes after the results.", "values": {"mean_charges_e": {"Mo": 0.65, "Cr": 0.68, "P": -1.33}, "mean_basin_volumes_Å3": {"Mo": 14.1, "Cr": 9.7, "P": 15.2}}, "structure": {"cell": {"a": 6.153, "c": 3.564}, "sites": [["Mo", "3f", 0.4088, 0, 0], ["Cr", "3g", 0.7534, 0, 0.5], ["P", "1a", 0, 0, 0], ["P", "2d", "1/3", "2/3", 0.5]], "relaxed_in": "r²SCAN", "starting_structure": "a calculated one from the Alexandria database"}, "ground_state": {"method": "r²SCAN", "program": "our DFT code", "energy_above_hull_meV_per_atom": 85, "magnetic_order": "antiferromagnetic", "kind_of_order_is_decided_in_this_method": false}, "notes_on_the_results": {"notes": ["The remaining notes are on the crystal's structure and ground state.", "The magnetic order is undecided, since the lowest states are too close to rank with confidence.", "In its magnetic order, a distortion shifts atoms by up to 0.06 Å, which is averaged out in the structure that is given."]}, "run_times": {"this_property": ["Our DFT code, r²SCAN single point with Bader charges (18 atoms, 650 k-points, spin-polarised): 3.0 min on 16 vCPUs (AMD EPYC)."]}}